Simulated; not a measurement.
{"step": "MoO((CH3)3CN)* → Mo((CH3)3CN)* + O*", "face": "Mo(321)", "about": "Part of a network of reactions for the thermal atomic layer deposition of Mo on itself. The slab was cut from the crystal at rev-vdW-DF2's lattice (a = 3.149 Å), and is 8.2 Å thick, with its lowest 45% of atoms held. It has narrow (110) terraces, between close-packed steps. In rev-vdW-DF2's tests of this slab with Cl, CO and an adatom, a finer k-mesh than the energies' moved an energy of adsorption by up to 0.02 eV (0.9%), a wider cell (where the site was the same) by 0.010 eV (0.5%), and more held layers by 0.007 eV (0.4%), where the percentages are of those energies' mean size.", "method": "Plane-wave PAW DFT in our DFT code. rev-vdW-DF2 made the structures and vibrations, from starts that learned potentials proposed, and r²SCAN+rVV10, optB88-vdW and RPBE are single points on those structures. optB88-vdW is close kin to rev-vdW-DF2, so their agreement shows little, and RPBE has no dispersion, so it binds large fragments too weakly. A star marks what is adsorbed. Each fragment is alone in its cell on a clean face, where a film that grows is crowded and rough. Energies are electronic, with no zero-point energy unless they say so. The slab is Mo66, with its lowest 30 atoms held, in a cell of 1.11 nm² by 27.5 Å, with a dipole correction. Its k-mesh is 2×2 shifted for structures and 3×3 for energies, which are extrapolated from a Gaussian smearing of 0.2 eV. Each energy had a search for lower electronic states. rev-vdW-DF2's also tested for a magnet, and the other methods have spin only where it found one. Wavenumbers are with the slab held still, so by the reduced mass the stretch of a bond to one of its atoms is too low, by up to about half where that atom is much the lighter. Reactants and products are each at their lowest found, and apart, from runs that aren't among those timed here. Atoms count as bonded within 1.22 times the sum of their covalent radii plus 0.1 Å, and hollows of different stacking aren't told apart.", "search": "The learned potential PET-MAD began 18 scans and 40 guesses with the bonds half made, and refined the lowest, which it also tried at 24 other places. Another learned potential climbed from 32 copies of the lowest tops. DFT tried 4 of the lowest paths, and a lower one may exist. Moves between sites and conformers are taken to be faster than the step. One calculator jumped between all these structures, which is the likely cause of any warning on its trajectory's energy.", "known_errors": ["Against 15 barriers of small molecules on Ru, Rh, Ir and NiAl, derived from measurements (three are those of functionals that match molecular beams, one of them RPBE), the mean absolute error was 0.41 eV (46% of the mean size) in rev-vdW-DF2, 0.50 (55%) in r²SCAN+rVV10, 0.35 (39%) in optB88-vdW and 0.16 (18%) in RPBE. On average rev-vdW-DF2 put the 7 from the gas 0.56 eV (77%) too low, the 5 splittings on the surface 0.29 eV (31%) too low and the 3 recombinations 0.28 eV (22%) too high. In rev-vdW-DF2, 29 differences between them of over 0.2 eV (0.87 on average) were 58% off, and 86% had the right sign. So rev-vdW-DF2 missed our pass mark (0.2 eV and 25%, with differences under 50% off and 85% right in sign). RPBE met it. Trends between faces are barely tested. No measured case had a halogen, a precursor or a large ligand, or was on Mo or a silicide.", "In all 26 whole reactions that were checked against tabulated enthalpies (of metal halides, carbonyls and RuO₄), all four methods put the way from the gaseous precursor to the film too far uphill, by a mean 1.6 to 1.9 eV a molecule (47% to 57% of the mean size). Their spread doesn't show this error, and how it's shared among the steps is unknown.", "A random 162 steps were searched again on PET-MAD alone, about three times as hard and from another seed. In rev-vdW-DF2 its top was over 0.1 eV lower (about 14% of a typical barrier) in 24, and that much higher in 11. Only 10 of the lower ones were converged saddles that lead to the products, and those were at most 0.5 eV lower.", "As a test of the program alone, VASP made r²SCAN+rVV10 single points on the same structures for 1099 steps of smaller fragments without spin. Its barriers differed from our DFT code's by a mean 0.004 eV (0.6% of their mean size), and by at most 0.03."], "outcome": "The top is a saddle that was converged on DFT's forces, with a negative curvature along its mode. DFT relaxations from its two sides gave the structures before and after it. Those could stop at 0.05 eV/Å, so either may be a shelf and no true minimum.", "top_above_the_reactants_eV": {"rev-vdW-DF2": 0.92, "r²SCAN+rVV10": 0.96, "optB88-vdW": 0.87, "RPBE": 0.6, "range": "0.36 eV, 43% of their mean size (0.09 eV without RPBE)"}, "reaction_energy_eV": {"rev-vdW-DF2": 0.13, "r²SCAN+rVV10": 0.14, "optB88-vdW": 0.11, "RPBE": -0.18, "range": "0.32 eV, 229% of their mean size (0.03 eV without RPBE)", "signs": "differ, but only by RPBE's"}, "rates": {"about": "By transition-state theory, at kT/h over the highest in free energy of the top and the two sides, with no tunnelling, diffusion or count of equivalent paths. Where two fragments meet, a constant is per site, and is to be multiplied by both coverages. The adsorbate's atoms vibrate harmonically on a rigid slab, with imaginary modes and those under 50 cm⁻¹ raised to that, which understates the entropy of what is loosely bound.", "°C": [200, 300, 400], "forward": {"rev-vdW-DF2_zero_point_change_to_the_top_eV": 0.0, "rev-vdW-DF2_prefactor_over_the_top_at_300_°C_per_s": "1.4e+13", "log10_rate_constant_per_s": {"rev-vdW-DF2": [3.3, 5.0, 6.3], "r²SCAN+rVV10": [2.8, 4.6, 5.9], "optB88-vdW": [3.7, 5.4, 6.6], "RPBE": [6.7, 7.8, 8.6], "range": [3.9, 3.2, 2.7], "range_without_RPBE": [0.9, 0.8, 0.7]}}, "backward": {"rev-vdW-DF2_zero_point_change_to_the_top_eV": -0.01, "rev-vdW-DF2_prefactor_over_the_top_at_300_°C_per_s": "4.3e+12", "log10_rate_constant_per_s": {"rev-vdW-DF2": [4.4, 5.8, 6.9], "r²SCAN+rVV10": [4.0, 5.5, 6.6], "optB88-vdW": [4.5, 6.0, 7.0], "RPBE": [4.4, 5.8, 6.9], "range": [0.5, 0.5, 0.4], "range_without_RPBE": [0.5, 0.5, 0.4]}}}, "in_rev-vdW-DF2": {"apart": {"MoO((CH3)3CN)*": "Mo to 6 Mo; N to 3 Mo; O to 2 Mo", "Mo((CH3)3CN)*": "Mo to 6 Mo; N to 2 Mo", "O*": "O to 3 Mo"}, "along_the_path": {"before": {"eV_against_the_top_on_the_structures_mesh": -0.01, "parting_Mo1–O16_Å": 2.2, "bonded": "Mo to 5 Mo; N to 2 Mo; O to 2 Mo"}, "top": {"eV_against_the_top_on_the_structures_mesh": 0.0, "parting_Mo1–O16_Å": 2.42, "bonded": "Mo to 6 Mo; N to 2 Mo; O to 2 Mo"}, "after": {"eV_against_the_top_on_the_structures_mesh": -0.62, "parting_Mo1–O16_Å": 3.75, "bonded": "Mo to 6 Mo; N to 2 Mo; O to 2 Mo"}}, "at_the_top": {"bonds_to_the_slab_Å": {"Mo1–Mo(s)": [2.55, 2.56, 2.58, 2.65, 3.32, 3.38], "N15–Mo(s)": [1.99, 2.13], "O16–Mo(s)": [1.95, 2.05]}, "own_bonds_Å": {"C2–C6": 1.53, "C6–C7": 1.53, "C6–C11": 1.54, "Mo1–N15": 2.22, "C6–N15": 1.48, "Mo1–O16": 2.42}, "bader_charge_e": -1.44, "bader_charges_e": {"Mo1": 0.47, "C2": 0.01, "C6": 0.35, "C7": 0.02, "C11": -0.03, "N15": -1.2, "O16": -1.06}, "work_function_eV": {"clean": 4.45, "with_it": 3.95}, "d_band_centre_of_the_bonded_atoms_when_clean_eV": -0.19, "largest_move_of_a_slab_atom_Å": 0.21, "wavenumbers_cm-1": "72i 43 54 74 114 144 172 185 203 234 241 287 293 349 368 374 474 486 516 571 764 893 897 928 936 1000 1009 1158 1199 1204 1327 1340 1365 1420 1425 1431 1444 1447 1460 2848 2913 2936 2960 2979 2996 3001 3007 3013", "structure_Å": "Mo1 0.00 0.00 0.72; C2 -3.04 0.64 3.45; H3 -3.10 0.74 4.55; H4 -4.04 0.39 3.08; H5 -2.74 1.61 3.03; C6 -2.03 -0.46 3.06; C7 -2.47 -1.81 3.63; H8 -2.51 -1.78 4.73; H9 -1.76 -2.60 3.33; H10 -3.47 -2.08 3.25; C11 -0.63 -0.09 3.58; H12 -0.64 0.07 4.67; H13 0.09 -0.89 3.37; H14 -0.29 0.87 3.13; N15 -1.97 -0.54 1.58; O16 0.20 -2.33 1.35; Mo(s) -1.27 0.66 -1.44; Mo(s) 0.75 -1.24 -1.50; Mo(s) 1.72 1.25 -0.72; Mo(s) -0.30 3.07 -0.68; Mo(s) -3.28 -0.05 0.16; Mo(s) -1.44 -2.03 0.16; Mo(s) 0.72 -3.74 0.11"}}, "run_times": ["a search for a fragment's poses with the learned potential PET-MAD (82 atoms): 692 s on 16 vCPUs (AMD EPYC).", "a search for a step's saddles with the learned potential PET-MAD (82 atoms): 1,434 s on 16 vCPUs (Intel Xeon).", "rev-vdW-DF2 search for a saddle and its ends in our DFT code, with the learned potential PET-MAD choosing the steps, 2 runs (82 atoms): 782 to 1,378 s each on 16 vCPUs (AMD EPYC, Intel Xeon).", "rev-vdW-DF2 relaxation of a slab in our DFT code (66 atoms): 29 s on 16 vCPUs (AMD EPYC).", "rev-vdW-DF2 single point on a slab in our DFT code, with a search for lower electronic states, 3 runs (66 to 82 atoms): 27 to 423 s each on 16 vCPUs (AMD EPYC).", "r²SCAN+rVV10 single point on a slab in our DFT code, with a search for lower electronic states, 2 runs (66 to 82 atoms): 185 to 270 s each on 16 vCPUs (AMD EPYC).", "optB88-vdW single point on a slab in our DFT code, with a search for lower electronic states, 2 runs (66 to 82 atoms): 40 to 100 s each on 16 vCPUs (AMD EPYC, Intel Xeon).", "RPBE single point on a slab in our DFT code, with a search for lower electronic states, 2 runs (66 to 82 atoms): 35 to 153 s each on 16 vCPUs (AMD EPYC, Intel Xeon).", "searches for saddles and their ends with a learned potential, and not DFT (82 atoms): 30 s on one shared H100.", "rev-vdW-DF2 force constants of an adsorbate by finite differences in our DFT code, 3 runs (82 atoms): 593 to 1,152 s each on 16 vCPUs (AMD EPYC)."]}